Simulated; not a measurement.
{"property": "capture of carriers at a defect's level", "host": "orthorhombic Si₂N₂O", "formula": "Si2N2O", "space_group": "Cmc2_1", "defect": "Co on a site of Si", "symbol": "Co_Si", "level": "(+1/0)", "series": ["Capture at the levels of Co_Si in orthorhombic Si₂N₂O", "Capture at the (+1/0) level of Co_Si in orthorhombic Si₂N₂O, alone and with a neighbouring defect", "Capture at the (+1/0) level of defects on a site of Si in orthorhombic Si₂N₂O", "Capture at the (+1/0) level of Co on a cation's site, in several hosts"], "method": "Every value is calculated by DFT, and not measured, in our plane-wave PAW DFT code. Each is under its method's name: the screened hybrid HSE06; DD-r²SCAN, which is r²SCAN with a share of 1/ε∞ = 0.311 of unscreened exact exchange; the middle-range hybrid HISS; or plain r²SCAN, whose gap is too narrow. The cell has 160 sites, on r²SCAN's lattice, with one mean-value k-point and smooth cutoffs centred on 510 eV (HSE06 and HISS) and 540 eV (DD-r²SCAN and r²SCAN). Each charge's start came from a search of many sites, shapes and spins in r²SCAN and HSE06. HSE06 relaxed those starts. To find two states that a downhill path joins, one charge's structure is then given the other charge and relaxed. Each method relaxed both states at those spins, and followed each along the line through the minima, with closed shells kept unpolarised. Lower electronic states were searched for at both minima's structures, and not at the other points. The points take a looser SCF tolerance than the default, which moved a test's energy by under 0.2 meV. Where the carrier leaves its orbital on the defect, the difference of the two curves is extended as a straight line. Levels have Kumagai and Oba's correction (Phys. Rev. B 89, 195205), and count from that method's own band edges. The ions beyond the cell are added, as a second vibration that a point charge displaces, to the relaxation energies, Huang–Rhys factors, light, barriers and cross-sections. Cross-sections follow Alkauskas, Yan and Van de Walle (Phys. Rev. B 90, 075202), on each method's anharmonic curves. All take HSE06's electron–phonon coupling with the bands within 26 meV of the edge, uncorrected for the cell's charge, and a point charge's Sommerfeld factor at HSE06's harmonic mean mass. That analysis is by our own code. There is no spin–orbit coupling, dispersion term, vibrational entropy or narrowing of the gap by vibrations.", "lab_check": {"result": "This kind missed most of the marks that were set before it was compared with measurements. Only its levels passed. The figures are HSE06's, mostly for Si, Ge and GaN, and no gate oxide or silicon nitride was checked.", "levels": "Passed in HSE06 and DD-r²SCAN, and missed in the other two. 55 of 57 were found, and missed by 0.13 eV on average (10% of the gap), and by up to 0.67. DD-r²SCAN's missed by 0.13, HISS's by 0.18 and r²SCAN's by 0.28. Differences within a host missed by 0.14 eV, which is 90% of their mean size, though those over 0.2 eV had the right sign in 93% of pairs. The only three in oxides (Ga₂O₃ and ZnO) were all about 0.4 eV too shallow (34 to 71% of their depth). HSE06's gaps of GaN and AlN are 8% too narrow, and the other hybrids' 5 to 16% too wide. Oxides' gaps may be further off.", "relaxation_energies": "Missed. 20 were too large by 0.17 eV on average (53% of the measured mean), as an offset and not a factor, and the other hybrids' were larger still. In GaN about 0.07 eV of that comes from how the measured ones are defined. Changes within a host were good to 28%, and those over 0.1 eV had the right sign in 96% of pairs. Ten phonon energies were 37% too low, largely as they leave out the ions beyond the cell.", "light": "Missed. All 16 energies were too low, by 0.45 eV on average (17%; DD-r²SCAN's missed by 12% and HISS's by 11%) and by up to 1.3 in ZnO, though changes over 0.2 eV within a host all had the right sign. Ten widths in GaN were within 11% on average, but their order was unreliable.", "cross_sections": "Missed badly. 30 of 44 got a value. The 16 that release under three times their relaxation energy were off by a median factor of 10, and by up to 10⁵. The other 14 were off by a median factor of about 6,000, and by up to 10¹⁰ or more, nearly all too low, as were all 7 at attractive centres.", "barriers": "Missed. The cross-sections' own had a value for only 11, which missed by 0.02 eV on average, or as much as their size. Of the 16 classical barriers on the curves, 8 were under 0.1 eV, and the rest were 0.12 to 2.3 eV. So a high barrier or a small cross-section here doesn't show that the real capture is slow."}, "known_error": "A random sample, of 69 levels of 25 defects, was repeated in HSE06 in a cell about twice as large, at one k-point. In gaps over 2 eV the levels moved by 0.3% of the gap on average, the relaxation energies by 1.5% of their mean and the barriers by 5% of theirs. In narrower gaps those were 1.3%, 7% and 27%, the last mostly in a few cases. Cross-sections typically moved under twofold, but at worst by over 10⁵ (in Ge). By the later, fuller set of those repeats, about one in nine distances between the minima, and one in seven Huang–Rhys factors, moved by 10% or more. Searching 26 crossings in all coordinates changed their barriers by about 20% of their mean, and lowered 5 by over 0.1 eV. In a small cell, VASP's HSE06 repeated 172 sums of the two relaxation energies to 0.3% of their mean in the wider gaps, and to 0.5% in the narrower. In one more it ended in another electronic state, and was 55% higher. A barrier that rests on an extended curve is rough. Searching 47 defects again, with three times the random moves, found a state that was over 0.1 eV lower at 5 of their 154 stable charges (3%), all in oxides.", "definitions": "Q is the mass-weighted distance along the straight line from the higher charge's minimum (x = 0) to the lower's (x = 1). A charge's relaxation energy is its energy at the other's structure above its own minimum. Its phonon energy is from the cell's curvature along Q about that minimum, and its Huang–Rhys factor counts the phonons in its relaxation. A barrier on the curves is the least classical energy at which the two states meet, with the carrier at its band's edge. Tunnelling or a crossing off the line can make a real activation energy far lower, and a repulsive centre's field adds to it. Marcus's is (released − λ)²/4λ, for the mean relaxation energy λ, where the two are within twofold. A capture is inverted if it releases more than the final charge's relaxation energy. Light's energies are vertical ones, between the level and that band's edge. They're given where they lie in the gap and both charges keep the carrier on the defect, and don't show that it glows. A width is at half height, for a Gaussian. It takes one vibration along the line for all those in the cell, and so is narrower than they would give wherever soft and stiff ones both take part. A cross-section is for direct capture by many phonons alone, into one final structure, and is the coefficient over √(3kT/m), with the density-of-states mass. It leaves out capture through excited or hydrogen-like states, other vibrations, Auger capture and light, so a real one can be far larger. The carrier is taken to be in its band, though many oxides trap holes by themselves. A host's atom between the sites, with an empty site beside it, has sometimes just swung aside by about 1 Å, with its bonds whole. A small v is a vacancy.", "notes_with_values_in_HSE06_unless_they_name_another_method": ["Some of these results are doubtful; see the notes after them."], "band_gap_eV": {"HSE06": 6.6, "DD-r²SCAN": 8.05, "HISS": 7.43, "r²SCAN": 5.63}, "level_above_valence_band_eV": {"HSE06": 0.14, "DD-r²SCAN": 1.27, "HISS": 0.75}, "distance_between_the_minima_u½Å": {"HSE06": 1.54, "DD-r²SCAN": 2.07, "HISS": 2.51}, "longest_move_of_an_atom_Å": {"HSE06": 0.16, "DD-r²SCAN": 0.2, "HISS": 0.24}, "part_of_each_relaxation_energy_from_ions_beyond_the_cell_eV": 0.24, "states": [{"charge": 1, "net_spin_μB": 6, "structure_in_HSE06": "One Co lies on a 4-fold site of Si, with 1 O at 1.74 Å and 3 N at 1.80 to 1.91 Å.", "relaxation_is_a_rough_one_from_an_extended_curve_in": "HSE06", "relaxation_energy_eV": {"HSE06": 0.61, "DD-r²SCAN": 0.98, "HISS": 1.02}, "phonon_energy_meV": {"HSE06": 38, "DD-r²SCAN": 40, "HISS": 43}, "Huang_Rhys_factor": {"HSE06": 12.0, "DD-r²SCAN": 20.0, "HISS": 20.0}}, {"charge": 0, "net_spin_μB": 5, "structure_in_HSE06": "One Co lies on a 4-fold site of Si, with 1 O at 1.78 Å and 3 N at 1.81 to 1.84 Å.", "relaxation_energy_eV": {"HSE06": 0.78, "DD-r²SCAN": 0.85, "HISS": 0.95}, "phonon_energy_meV": {"HSE06": 45, "DD-r²SCAN": 45, "HISS": 46}, "Huang_Rhys_factor": {"HSE06": 14.0, "DD-r²SCAN": 15.0, "HISS": 17.0}}], "electron_capture": {"reaction": "Co_Si(+1) + e⁻ → Co_Si(0)", "centre": "attractive", "energy_released_eV": {"HSE06": 6.45, "DD-r²SCAN": 6.78, "HISS": 6.68}, "barrier_rests_on_an_extended_curve_in": "HSE06, DD-r²SCAN and HISS", "barrier_on_the_curves_eV": {"HSE06": "over 2.5", "DD-r²SCAN": "over 2.5", "HISS": "over 2.5"}, "Marcus's_barrier_eV": {"HSE06": "over 2.5", "DD-r²SCAN": "over 2.5", "HISS": "over 2.5"}, "emitted_light_eV": {"HSE06": 5.68, "DD-r²SCAN": 5.93, "HISS": 5.73}, "its_width_at_0_K_eV": {"HSE06": 0.56, "DD-r²SCAN": 0.53}, "absorbed_light_that_frees_the_carrier_eV": {"DD-r²SCAN": 7.76}, "doubts_on_the_cross_section": "In HSE06 the capture releases over three times its relaxation energy, where one vibration gives far too little, and other routes usually take over. An attractive centre often captures much faster through its hydrogen-like states.", "direct_multiphonon_cross_section_at_300_K_cm²": {"HSE06": "under 1e-24", "DD-r²SCAN": "under 1e-24", "HISS": "under 1e-24"}, "in_HSE06": {"coupling_eV_per_u½Å": 0.023, "coupling_taken_at": "Co_Si(+1)", "Sommerfeld_factor_at_300_K": 18.0}}, "hole_capture": {"reaction": "Co_Si(0) + h⁺ → Co_Si(+1)", "centre": "neutral", "energy_released_eV": {"HSE06": 0.14, "DD-r²SCAN": 1.27, "HISS": 0.75}, "barrier_rests_on_an_extended_curve_in": "DD-r²SCAN", "barrier_on_the_curves_eV": {"DD-r²SCAN": 0.03, "HISS": 0.03}, "Marcus's_barrier_eV": {"HSE06": 0.11, "DD-r²SCAN": 0.03, "HISS": 0.01}, "emitted_light_eV": {"DD-r²SCAN": 0.29}, "absorbed_light_that_frees_the_carrier_eV": {"HSE06": 0.92, "DD-r²SCAN": 2.12, "HISS": 1.7}, "doubts_on_the_cross_section": "A value over 1.8e-14 cm² passes what s-wave scattering allows at 300 K, so it only shows that the capture is very fast.", "direct_multiphonon_cross_section_at_300_K_cm²": {"HSE06": 2.3e-15, "DD-r²SCAN": 5.6e-14, "HISS": 8.4e-14}, "its_range_among_the_hybrids_in_decades": 1.6, "in_HSE06": {"coupling_eV_per_u½Å": 0.08, "coupling_taken_at": "Co_Si(+1)", "Sommerfeld_factor_at_300_K": 1.0, "coefficient_at_300_K_cm³_per_s": 1.8e-08, "cross_section_cm²": {"150 K": 1.7e-15, "450 K": 3e-15}, "its_activation_energy_near_300_K_eV": 0.02}}, "agreement_between_methods": {"the_level_lies": {"in the gap's lower half": "HSE06, DD-r²SCAN and HISS"}, "the_lower_barrier_on_the_curves_is": {"the hole's": "HSE06, DD-r²SCAN and HISS"}, "the_electron's_capture_is": {"inverted": "HSE06, DD-r²SCAN and HISS"}, "the_hole's_capture_is": {"not inverted": "HSE06 and HISS", "inverted": "DD-r²SCAN"}, "range_of_λ_among_the_hybrids_as_percent_of_its_mean": 33}, "atoms_in_HSE06": {"orbital_that_takes_the_carrier": "By Löwdin's projections at x = 0.5 and one k-point, which can make like atoms differ, it has 31% on N2 (mostly p), 19% on N3 (mostly p), 11% on O1 (mostly p) and 9% on Co1 (mostly d), and 4% on the half of the atoms that is furthest from the defect.", "bonds_and_near_distances_that_change_most_Å_from_+1_to_0": ["N3–Co1 1.910 → 1.839", "N2–Co1 1.902 → 1.835", "Si3–N2 1.765 → 1.714", "Si2–N2 1.748 → 1.704", "Si4–N3 1.757 → 1.716", "Si1–N3 1.754 → 1.714"], "columns": "atom | place at x = 0, in Å from the defect's middle | move to x = 1, in Å | moments at x = 0 and 1, in μB | Bader charges likewise", "nearest_atoms": ["Co1 | 0.00 0.00 0.00 | -0.10 -0.03 0.06 | 3.13 3.20 | 1.59 1.66", "O1 | 1.64 0.26 0.53 | -0.04 0.11 -0.12 | 0.36 0.27 | -1.34 -1.42", "N1 | -0.52 -0.23 -1.71 | 0.01 -0.01 0.02 | 0.41 0.39 | -1.93 -1.95", "N2 | -1.11 1.26 0.88 | -0.02 -0.02 -0.01 | 0.70 0.32 | -1.68 -2.01", "N3 | -0.55 -1.61 0.87 | 0.05 -0.03 -0.01 | 0.69 0.37 | -1.68 -1.97", "Si1 | -0.10 -1.73 2.56 | 0.00 0.01 -0.03 | 0.05 0.04 | 3.24 3.24", "Si2 | -1.42 1.05 2.59 | -0.01 -0.01 -0.05 | 0.05 0.04 | 3.24 3.24", "Si3 | -1.47 2.77 0.04 | 0.04 -0.05 0.03 | 0.05 0.04 | 3.23 3.24", "Si4 | -1.45 -2.88 0.05 | 0.04 0.02 0.02 | 0.05 0.04 | 3.23 3.23", "O2 | -2.98 0.70 2.73 | -0.01 0.01 0.09 | 0.03 0.01 | -1.67 -1.69"]}, "curves_in_HSE06": {"columns": "x | Q in u½Å | the cell's energy in eV above its own minimum, of Co_Si(+1) | of Co_Si(0). Brackets mark a point that the curve leaves out, as one charge's electrons are changing their state there or before it, and a dash one that wasn't obtained.", "points": ["-2.46 | -3.80 | 2.607 | –", "-1.82 | -2.81 | 1.407 | –", "-1.21 | -1.86 | 0.606 | –", "-0.60 | -0.92 | 0.146 | (1.274)", "0.00 | 0.00 | 0.000 | 0.536", "0.25 | 0.39 | 0.025 | 0.306", "0.50 | 0.77 | 0.097 | 0.138", "0.75 | 1.16 | 0.208 | 0.035", "1.00 | 1.54 | (0.332) | 0.000", "1.50 | 2.32 | (0.538) | 0.145", "2.02 | 3.11 | – | 0.604", "2.54 | 3.93 | – | 1.398", "3.11 | 4.79 | – | 2.589"]}, "host_crystal": {"primitive_cell_Å": ["0.0000 0.0000 4.8559", "4.4423 2.7505 0.0000", "-4.4423 2.7505 0.0000"], "supercell_matrix": [[-2, 2, 1], [-2, -2, -1], [0, -2, 1]], "nearest_image_Å": 13.5, "means_over_directions_in_r²SCAN": {"optical_permittivity": 3.21, "static_permittivity": 5.98, "mean_longitudinal_optical_phonon_meV": 130}, "masses_of_one_band_and_valley_in_HSE06": {"electron": {"density_of_states": 0.46, "harmonic_mean": 0.46}, "hole": {"density_of_states": 2.3, "harmonic_mean": 2.3}}}, "notes_on_the_results": {"notes_with_values_in_HSE06_unless_they_name_another_method": ["In HISS the carrier changes its orbital on the defect between the minima. The curves keep to one orbital, so barriers beyond that change are less sure.", "In r²SCAN a carrier spread over the cell on relaxing, so there are no values."]}, "run_times": ["HSE06 relaxation and search for lower electronic states in our DFT code, 3 runs (160 atoms): 27 to 57 s each on one H100.", "HSE06 in our DFT code: both charges' relaxations, the points of both curves, and the searches for lower electronic states (160 atoms): 205 s on one H100.", "HSE06 relaxation of the perfect supercell, and band edges in the primitive cell, in our DFT code (160 atoms): 15 s on one H200.", "HSE06 electron–phonon couplings with the band edges in our DFT code (160 atoms): 152 s on one H100.", "DD-r²SCAN in our DFT code: both charges' relaxations, the points of both curves, and the searches for lower electronic states (160 atoms): 419 s on one H100.", "DD-r²SCAN relaxation of the perfect supercell, and band edges in the primitive cell, in our DFT code (160 atoms): 26 s on one H200.", "HISS in our DFT code: both charges' relaxations, the points of both curves, and the searches for lower electronic states (160 atoms): 357 s on one H100.", "HISS relaxation of the perfect supercell, and band edges in the primitive cell, in our DFT code (160 atoms): 36 s on one H200.", "r²SCAN in our DFT code: both charges' relaxations, the points of both curves, and the searches for lower electronic states (160 atoms): 861 s on 32 vCPUs (AMD EPYC 9755).", "r²SCAN relaxation of the perfect supercell, and band edges in the primitive cell, in our DFT code (160 atoms): 18 s on 32 vCPUs (AMD EPYC)."]}